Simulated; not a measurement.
{"formula": "InAlN2", "space_group": "Pmc2_1", "property": "Pockels effect", "method": {"name": "r²SCAN perturbation theory for χ⁽²⁾, the Raman tensors, the Born charges and the vibrations at Γ, in a clamped cell at 0 K and at low optical frequency", "program": "The DFT code, with our own scripts for combining those by Veithen, Gonze and Ghosez's formula", "known_error": "In our tests on ten bulk crystals with gaps over 1.5 eV in r²SCAN, a main entry was typically 16% from the measured one and 0.6 to 1.3 times it, but three or four times off against films of AlN and GaN, and other entries were rougher."}, "notes": ["r is in Voigt's notation, with x, y and z along a, b and c. Symmetry gives the entries that aren't listed, and all change sign in the inverted crystal.", "Each largest value is over all polarisations of the light and directions of the field. The field's sense, which isn't given, is the one that makes r positive, and its parts' signs follow that.", "A field E changes the refractive index n by −n³rE/2.", "The remaining notes are on the crystal's structure and ground state.", "The gap in r²SCAN is typically 20 to 30% too narrow, by our tests."], "values": {"largest_r_pm_per_V": 1.44, "largest_n3r_pm_per_V": 17.9, "largest_n3r_over_the_permittivity_along_the_field_pm_per_V": 1.63, "of_the_largest_r": {"light_polarised": "along a", "field": "along c", "electrons_part_pm_per_V": 0.58, "ions_part_pm_per_V": 0.86, "clamped_permittivity_along_the_field": 11.0, "vibrations_that_give_most": [{"frequency_cm-1": 576, "part_pm_per_V": 0.45, "kinetic_energy": "65% on N and 34% on Al"}, {"frequency_cm-1": 261, "part_pm_per_V": 0.33, "kinetic_energy": "47% on Al, 29% on In and 24% on N"}, {"frequency_cm-1": 634, "part_pm_per_V": 0.2, "kinetic_energy": "94% on N"}]}, "r_pm_per_V": {"r13": 1.44, "r33": -1.18, "r51": 0.94, "r23": 0.43, "r42": 0.23}, "electrons_parts_pm_per_V": {"r13": 0.58, "r33": 0.28, "r51": 0.56, "r23": -0.33, "r42": -0.32}, "ions_parts_pm_per_V": {"r13": 0.86, "r33": -1.46, "r51": 0.38, "r23": 0.76, "r42": 0.55}, "refractive_indices_for_light_polarised": {"along a": 2.316, "along b": 2.35, "along c": 2.372}}, "structure": {"cell": {"a": 3.294, "b": 5.771, "c": 5.372}, "sites": [["In", "2a", 0, 0.176, 0], ["Al", "2b", 0.5, 0.3394, 0.4984], ["N", "2a", 0, 0.1893, 0.5937], ["N", "2b", 0.5, 0.3659, 0.1484]], "relaxed_in": "r²SCAN", "starting_structure": "an ordered model of a disordered alloy, made by putting other elements into a structure from the Materials Project or the Crystallography Open Database and relaxing it with the learned potential PET-OMat"}, "ground_state": {"method": "r²SCAN", "program": "dft", "energy_above_hull_meV_per_atom": 39, "magnetic_order": "none"}, "notes_on_the_results": {"notes": ["The electrons' response keeps r²SCAN's own gap, which is about 1.8 eV on its k-mesh, though a mesh can miss the band edges. The cell is clamped, as above its acoustic resonances, so the part that a piezoelectric strain adds is left out.", "The product n³r is largest for about the same light and field as r.", "The ratio of n³r to the clamped permittivity along the field is largest for about the same light and field as r.", "The remaining notes are on the crystal's structure and ground state.", "Another structure of this formula, one from the Materials Project in space group Pna2_1, lies 26 meV per atom below the crystal."]}, "run_times": {"this_property": ["r²SCAN DFPT Raman tensors and χ⁽²⁾ with their ground state (8 atoms, 140 k-points, 728-point k-mesh for the density and further k-points of its own for the field's response): 1.7 min on 16 vCPUs (AMD EPYC).", "r²SCAN DFPT Γ-point phonons, permittivity and Born charges with their ground state (8 atoms, 144 k-points, further k-points of its own for the field's response): 22 s on 16 vCPUs (AMD EPYC).", "Together these used 33 vCPU-minutes."]}}